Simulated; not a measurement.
{"formula": "Ag2ZnSn", "space_group": "P4/mmm", "property": "electric field gradients and quadrupole couplings", "method": {"name": "r²SCAN", "program": "dft", "known_error": "In our tests on 74 crystals, 83 quadrupole couplings of various elements lay typically 10% from the measured ones, and within 25% four times in five, though small ones can be far off."}, "notes": ["The gradients are for atoms at rest. Vzz is the tensor's principal value of largest size. A coupling is the size of eQVzz/h, for the isotope's tabulated quadrupole moment Q (Stone, IAEA, INDC(NDS)-0833, 2021).", "Spin–orbit coupling is left out, which can move the gradients at and beside Sn. In our tests it moved some heavy elements' by next to nothing, and Bi's in Bi₂Se₃ by over half.", "The remaining notes are on the crystal's structure and ground state.", "r²SCAN puts grey tin, the reference for Sn, about 0.1 eV per atom too far below white tin, the metal (against the real difference in Mehl et al., arXiv:2010.07168). So a metal's formation energy can be about 0.1 eV too high for each Sn atom, as our fit to measured intermetallics also finds, with a wide scatter. That changes its energy above the hull only where elemental Sn is a competing phase."], "caution": "Some of these results are doubtful; see the notes after them.", "values": {"sites": {"Ag": {"Vzz_1e21_V_per_m2": 2.19, "asymmetry": 0.0}, "Zn": {"Vzz_1e21_V_per_m2": -1.67, "asymmetry": 0.0, "Vzz_axis": "along c", "isotope": "67Zn", "quadrupole_coupling_size_MHz": 4.93, "highest_NQR_line_MHz": 1.48}, "Sn": {"Vzz_1e21_V_per_m2": 7.79, "asymmetry": 0.0}}}, "structure": {"cell": {"a": 2.985, "c": 8.478}, "sites": [["Ag", "2g", 0, 0, 0.2085], ["Zn", "1c", 0.5, 0.5, 0], ["Sn", "1d", 0.5, 0.5, 0.5]], "relaxed_in": "r²SCAN", "starting_structure": "a calculated one from the Alexandria database"}, "ground_state": {"method": "r²SCAN", "program": "dft", "energy_above_hull_meV_per_atom": 122, "magnetic_order": "none"}, "notes_on_the_results": {"notes": ["At Ag and Sn, a coarser mesh of k-points may change the gradient by up to a quarter, or by 0.04 × 10²¹ V/m² where it is small.", "The remaining notes are on the crystal's structure and ground state.", "The crystal's relaxation moved far from the starting structure."]}, "run_times": {"this_property": ["r²SCAN single point with electric field gradients (4 atoms, 12,996 k-points): 14 s on 16 vCPUs (AMD EPYC).", "r²SCAN single point with electric field gradients (4 atoms, 5,054 k-points): 18 s on 4 vCPUs (Intel Xeon).", "Together these used 4.9 vCPU-minutes."]}}